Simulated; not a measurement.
{"formula": "RhIrIn2", "space_group": "Fm-3m", "property": "Bader charges", "method": {"name": "r²SCAN, with Bader's analysis of the density", "program": "our DFT code", "known_error": "In our tests on over 100 crystals, our DFT code's and VASP's mean charges of an element differed by 0.01 e in the median, and by about 0.3 e at most, in perchlorates, where our DFT code's match a calculation with all the electrons."}, "notes": ["A Bader charge is not an oxidation state: in a salt it's usually smaller, and in an alloy it also counts how the atoms share the space.", "Our own script averages the atoms' charges, and gives any maximum of the density on a bond between two like atoms of a non-metal or metalloid to those atoms.", "Electrons between the atoms, as in an electride, count as an atom's unless the density has a maximum there.", "The values leave out spin–orbit coupling."], "structure": {"cell": {"a": 6.43}, "sites": [["Rh", "4a", 0, 0, 0], ["Ir", "4b", 0.5, 0.5, 0.5], ["In", "8c", 0.25, 0.25, 0.25]], "relaxed_in": "r²SCAN", "starting_structure": "a calculated one from the Alexandria database"}, "values": {"mean_charges_e": {"Rh": -0.57, "Ir": -1.06, "In": 0.82}, "mean_basin_volumes_Å3": {"Rh": 17.4, "Ir": 20.6, "In": 14.2}}, "ground_state": {"method": "r²SCAN", "program": "our DFT code", "energy_above_hull_meV_per_atom": 49, "magnetic_order": "none"}, "run_times": {"this_property": ["Our DFT code, r²SCAN single point with Bader charges (4 atoms, 15×15×15 k-mesh): 12 s on 4 vCPUs (AMD EPYC)."]}}